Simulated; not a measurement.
{"formula": "NaP2", "space_group": "C2/m", "property": "Bader charges", "method": {"name": "r²SCAN, with Bader's analysis of the density", "program": "our DFT code", "known_error": "In our tests on over 100 crystals, our DFT code's and VASP's mean charges of an element differed by 0.01 e in the median, and by about 0.3 e at most, in perchlorates, where our DFT code's match a calculation with all the electrons."}, "notes": ["Sites are numbered by element in the order of the structure's list, and are given only where an element's atoms differ by 0.05 e or more.", "A Bader charge is not an oxidation state: in a salt it's usually smaller, and in an alloy it also counts how the atoms share the space.", "Our own script averages the atoms' charges, and gives any maximum of the density on a bond between two like atoms of a non-metal or metalloid to those atoms."], "values": {"mean_charges_e": {"Na": 0.83, "P": -0.42}, "charges_of_unlike_sites_e": {"P1": -0.63, "P2": -0.2}, "mean_basin_volumes_Å3": {"Na": 10.2, "P": 26.8}}, "structure": {"cell": {"a": 12.906, "b": 3.334, "c": 6.016, "beta": 99.01}, "sites": [["Na", "4i", 0.1658, 0, 0.2309], ["P", "4i", 0.135, 0, 0.734], ["P", "4i", 0.4781, 0, 0.3132]], "relaxed_in": "r²SCAN", "starting_structure": "a calculated one from the Open Quantum Materials Database"}, "ground_state": {"method": "r²SCAN", "program": "our DFT code", "energy_above_hull_meV_per_atom": 15, "magnetic_order": "none"}, "notes_on_the_results": {"notes": ["The remaining notes are on the crystal's structure and ground state.", "At its size, the gap in r²SCAN is typically 20 to 40% too narrow, by our tests, and can be under half the real one."]}, "run_times": {"this_property": ["Our DFT code, r²SCAN single point with Bader charges (6 atoms, 288 k-points): 7 s on 4 vCPUs (AMD EPYC)."]}}